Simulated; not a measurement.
{"formula": "ZrI3", "space_group": "P6_3/mcm", "property": "relaxed structure and ground state", "method": {"name": "LDA", "program": "dft", "in_general": "The crystal is relaxed with density functional theory in a plane-wave PAW code, using LDA, the local density approximation, with spin. DFT starts from a learned potential's guess (PET-MAD or PET-OMat) where that lies near the starting structure, and from the starting structure too where the guess goes far. A few collinear magnetic orders are tried wherever a moment survives, and the relaxation keeps the starting symmetry unless such an order lowers it. All this is at 0 K, for perfectly ordered crystals, without zero-point energy, spin–orbit coupling, a Hubbard U or long-range dispersion forces.", "caveats": ["Its PAW files were made for PBE, and in tests two programs' LDA formation energies typically differed by 0.01 eV per atom, and by 0.02 in oxides.", "An early structure has it in P6₃/mcm. This is the later one, in Pmmn, with Zr in pairs."]}, "values": {"volume_Å3_per_atom": 34.69, "density_g_per_cm3": 5.65, "formation_energy_eV_per_atom": -0.959, "band_gap_eV": 0.0, "magnetic_order": "none"}, "structure": {"cell": {"a": 7.085, "c": 6.385}, "sites": [["Zr", "2b", 0, 0, 0], ["I", "6g", 0.3359, 0, 0.25]], "relaxed_in": "LDA", "starting_structure": "a calculated one from the Materials Project", "before_relaxation": {"space_group": "Pmmn", "origin_choice": 2, "cell": {"a": 6.68, "b": 13.194, "c": 7.6}, "sites": [["Zr", "4f", 0.0178, 0.25, 0.2469], ["I", "2a", 0.25, 0.25, 0.9266], ["I", "2b", 0.25, 0.75, 0.4424], ["I", "4e", 0.25, 0.0904, 0.4076], ["I", "4e", 0.25, 0.595, 0.9081]]}}, "notes_on_the_results": {"notes": ["Relaxed ZrI₃: space group P6_3/mcm, 8 atoms in the primitive cell, 34.69 Å³ per atom, 5.65 g/cm³", "The crystal began in space group Pmmn with 16 atoms in the primitive cell, and ended within 0.03 Å of this higher symmetry.", "Neighbours: Zr has 6 I at 2.87 Å and 2 Zr at 3.19 Å [ZrI₆ octahedron]. I has 2 Zr at 2.87 Å (68° apart).", "The strongest bonds, judged by their lengths, form chains, and the shortest contact between those is I–I at 3.95 Å.", "Formation energy: −0.959 eV per atom, from ω-Zr (space group P6/mmm; LDA puts this form 15 meV per atom lower than hcp Zr) and solid I₂ (space group Cmce).", "Magnetism: no moments. No lower state came from starting with parallel or opposed spins.", "Band gap (LDA): none, so it is a metal. The density of states at the Fermi level, averaged over about 0.1 eV, is 0.45 per eV per atom."]}, "run_times": {"this_calculation": ["The learned potential PET-MAD, first guess at the structure, which DFT may not use (16 atoms): 13 s on 4 vCPUs (AMD EPYC).", "LDA single point, 26 runs: from 3 s (8 atoms, 80 k-points, light settings) to 23 s (32 atoms, 16 k-points, spin-polarised, light settings) on 4 vCPUs (AMD EPYC), summing to 4.6 min.", "LDA relaxation, 3 runs (16 atoms): from 13 s (72 k-points, 5 steps) to 28 s (64 k-points, 7 steps) on 16 vCPUs, summing to 67 s.", "LDA relaxation, 2 runs (8 atoms): 9 s (162 k-points, 5 steps) and 16 s (392 k-points, 6 steps) on 4 vCPUs (AMD EPYC).", "LDA single point with band energies (8 atoms, 6×6×6 k-mesh, bands at 102 k-points): 12 s on 4 vCPUs (AMD EPYC).", "Together these used 40 vCPU-minutes."]}}